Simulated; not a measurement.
{"formula": "Zr2AuP", "space_group": "R-3m", "property": "Bader charges", "method": {"name": "r²SCAN, with Bader's analysis of the density", "program": "our DFT code", "known_error": "In our tests on over 100 crystals, our DFT code's and VASP's mean charges of an element differed by 0.01 e in the median, and by about 0.3 e at most, in perchlorates, where our DFT code's match a calculation with all the electrons."}, "notes": ["A Bader charge is not an oxidation state: in a salt it's usually smaller, and in an alloy it also counts how the atoms share the space.", "Our own script averages the atoms' charges, and gives any maximum of the density on a bond between two like atoms of a non-metal or metalloid to those atoms.", "Electrons between the atoms, as in an electride, count as an atom's unless the density has a maximum there.", "The values leave out spin–orbit coupling."], "structure": {"cell": {"a": 3.653, "c": 20.812}, "sites": [["Zr", "6c", 0, 0, 0.2379], ["Au", "3a", 0, 0, 0], ["P", "3b", 0, 0, 0.5]], "relaxed_in": "r²SCAN", "starting_structure": "a calculated one from the Alexandria database"}, "values": {"mean_charges_e": {"Zr": 1.69, "Au": -1.52, "P": -1.87}, "mean_basin_volumes_Å3": {"Zr": 14.2, "Au": 28.8, "P": 22.9}}, "ground_state": {"method": "r²SCAN", "program": "our DFT code", "energy_above_hull_meV_per_atom": 83, "magnetic_order": "none"}, "run_times": {"this_property": ["Our DFT code, r²SCAN single point with Bader charges (4 atoms, 2,916 k-points): 25 s on 4 vCPUs (Intel Xeon)."]}}